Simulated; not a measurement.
{"formula": "Ba3Mg2Zn4", "space_group": "C2/m", "property": "plasma frequency and Fermi velocity", "method": {"name": "r²SCAN", "program": "The DFT code and BoltzTraP2 26.3.1", "known_error": "In our tests on 28 metals, its plasma frequencies missed the measured ones by 13% in the median and were mostly too high, most of all in the magnets Fe and FeSn, at 1.7 and 2.6 times the measured."}, "notes": ["BoltzTraP2 interpolated the bands from 1543 irreducible k-points. The sums over the Fermi surface are at 300 K, without spin–orbit coupling. The plasma frequency is Drude's, unscreened. All electrons are taken to have one mean free path λ, which isn't calculated. Correlations that make electrons heavier are left out."], "structure": {"cell": {"a": 12.241, "b": 4.649, "c": 9.946, "beta": 100.25}, "sites": [["Ba", "2a", 0, 0, 0], ["Ba", "4i", 0.3884, 0, 0.6115], ["Mg", "4i", 0.3084, 0, 0.2109], ["Zn", "4i", 0.1128, 0, 0.673], ["Zn", "4i", 0.2611, 0, 0.9271]], "relaxed_in": "r²SCAN", "starting_structure": "a calculated one from the Alexandria database"}, "values": {"plasma_frequency_eV": 2.99, "rms_fermi_velocity_1e5_m_per_s": 4.14, "resistivity_times_mean_free_path_1e-16_ohm_m2": 24.9, "lowest_plasma_frequency_eV": 1.67, "highest_plasma_frequency_eV": 3.74, "resistivity_times_mean_free_path_along_best_axis_1e-16_ohm_m2": 17.5, "resistivity_times_mean_free_path_along_worst_axis_1e-16_ohm_m2": 64.9}, "ground_state": {"method": "r²SCAN", "program": "dft", "energy_above_hull_meV_per_atom": 28, "magnetic_order": "none"}, "notes_on_the_results": {"notes": ["The plasma frequency is 3.74 eV along b, 3.17 at 15° from the normal to the ab plane and 1.67 at 15° from a, with a root mean square of 2.99. On their own k-mesh, these sums have 0.62 states per eV and atom at the Fermi level.", "The resistivity times λ is 17.5 × 10⁻¹⁶ Ω m² along b, 20.9 at 15° from the normal to the ab plane and 64.9 at 15° from a, with a harmonic mean of 24.9."]}, "run_times": {"this_property": ["r²SCAN single point with band energies, 7 runs (9 atoms, 200 k-points): from 12 s (bands at 86 k-points) to 42 s (bands at 1,543 k-points) on 16 vCPUs (AMD EPYC), summing to 2.4 min.", "BoltzTraP2, band interpolation and Boltzmann transport, 4 runs (9 atoms, 6 bands): from 3 s (218 irreducible k-points) to 16 s (1,543 irreducible k-points) on 4 vCPUs (AMD EPYC), summing to 29 s.", "Together these used 40 vCPU-minutes."]}}